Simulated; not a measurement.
{"material": "amorphous Al₇₁Si₂₉ oxynitride with 17% N", "family": "silicate glasses and oxynitrides", "design": {"base": "Al", "second": "Si", "second_percent": 29, "third": null, "third_percent": 0, "fourth": null, "fourth_percent": 0, "nitrogen": 17}, "nominal_atomic_percent": {"Al": 28.22, "N": 10.24, "O": 50.01, "Si": 11.53}, "method": "One cell of this glass, which learned potentials quenched from the melt and DFT then relaxed. One cell's values scatter about the glass's. Springs kept the hot anions from pairing. So fast a quench leaves more disorder than a real glass has, and the composition may really crystallise or unmix. VASP then calculated the cells in r²SCAN+rVV10 at one k-point, without spin. A cell counts as relaxed if no force is over 0.15 eV/Å. A learned potential proposes how the ions follow a strain or a field, and directions in which it slides are pinned. That can leave one cell's modulus a fifth too high. The moduli are Voigt's averages, an upper bound. Neighbours are counted within 1.32 times the cation's usual distance to its three nearest anions, and their means are over the cations. The mean bond length averages each kind of bond's median. The formation energy is from the elements' crystals and molecules, whose runs had their own cutoff and k-meshes, with no correction. The electrons' responses are plain r²SCAN's. The spectrum is of independent electrons on a finer mesh, with the empty bands raised by HSE06's shift. Tauc's line is fitted where α is 30,000 to 200,000 per cm, and no gap is given where it ends well below the cells' lowest transitions. The index is at 633 nm, from ε∞ in a finite field, with that spectrum's dispersion.", "check_against_measurements": {"summary": "Against measurements on dense films and bulk glasses of oxides and oxynitrides, this method's mean error, and its root-mean-square error in a change, were: density 1% low and 5% (45 cases); Young's modulus 18% low and 21% (29 cases); index 1% high and 3% (34 cases); dielectric constant κ 3% low and 37% (76 cases); Tauc gap 13% low and 23% (31 cases, and 1 with no value). Over amorphous materials of all sorts, they were 1% high and 2% for 50 bond lengths, and 1% high and 13% for 53 coordination numbers. No formation energy or thermal conductivity was compared.", "properties": {"density": {"bar": "met", "least_change_taken_as_resolved": "12%"}, "Young's modulus": {"bar": "missed, with an error in a change of 21% (23% among films), against a bar of 11% and 64% for predicting no change", "least_change_taken_as_resolved": "26%"}, "refractive index": {"bar": "missed, with an error in a change of 4.1% among films, against a bar of 3.5% and 19% for predicting no change", "least_change_taken_as_resolved": "7%"}, "dielectric constant κ": {"bar": "missed, with an error in a change of 37% (45% among films), against a bar of 15% and 90% for predicting no change", "least_change_taken_as_resolved": "57%"}, "Tauc gap": {"bar": "missed, with an error in a change of 23%, against a bar of 9% and 39% for predicting no change", "least_change_taken_as_resolved": "26%"}, "mean bond length": {"bar": "missed, with an error in a change of 2.7% among films, against a bar of 2% and 22% for predicting no change", "least_change_taken_as_resolved": "4%"}, "mean coordination number": {"bar": "missed, with an error in a change of 13% (15% among films), against a bar of 10% and 69% for predicting no change", "least_change_taken_as_resolved": "17%"}}}, "atoms_in_the_cell": {"Al": 28, "N": 10, "O": 51, "Si": 12}, "density_g_per_cm3": 2.879, "youngs_modulus_gpa": 143.023, "mean_coordination": 4.325, "mean_bond_length_angstrom": 1.78, "formation_energy_ev_per_atom": -2.75, "bulk_modulus_gpa": 108.713, "shear_modulus_gpa": 55.836, "failures": [], "structure_from_the_learned_potential": {"cubic_cell_side_angstrom": 10.576, "positions_angstrom": {"Al": [[9.887, 0.936, 1.615], [9.398, 3.562, 3.469], [7.674, 3.861, 5.482], [9.301, 8.417, 6.727], [7.563, 5.378, 9.273], [3.335, 1.945, 9.017], [2.924, 9.492, 6.007], [6.892, 8.477, 9.953], [2.149, 4.426, 7.579], [2.177, 10.161, 0.248], [0.859, 5.458, 2.047], [1.316, 7.33, 5.661], [2.615, 4.508, 10.462], [9.567, 5.297, 6.612], [5.46, 3.558, 0.146], [6.791, 6.895, 6.783], [5.634, 3.56, 3.296], [3.942, 5.505, 5.747], [5.014, 8.016, 4.45], [1.61, 2.447, 1.963], [5.387, 3.615, 7.761], [4.404, 0.416, 3.223], [3.531, 5.125, 2.318], [2.633, 8.062, 2.939], [10.545, 5.82, 9.394], [0.353, 10.424, 6.545], [4.98, 8.6, 1.459], [6.855, 9.868, 5.306]], "N": [[1.476, 8.809, 6.886], [0.967, 9.496, 9.635], [2.964, 8.565, 0.989], [2.768, 1.755, 3.317], [4.055, 4.27, 4.186], [7.457, 3.325, 3.692], [2.057, 4.127, 1.55], [9.843, 5.121, 2.765], [0.252, 10.551, 3.013], [9.517, 3.68, 5.344]], "O": [[3.518, 5.926, 0.419], [6.363, 0.403, 6.559], [3.822, 3.349, 10.035], [6.138, 10.059, 9.754], [0.225, 7.256, 8.519], [2.184, 2.7, 8.053], [5.872, 1.911, 0.288], [8.658, 8.592, 9.839], [2.231, 6.314, 2.797], [7.706, 0.419, 4.308], [9.099, 8.604, 2.873], [6.811, 8.245, 4.048], [8.195, 1.34, 1.993], [1.724, 3.163, 5.322], [2.25, 5.886, 6.168], [5.636, 1.739, 3.181], [4.522, 7.532, 2.823], [5.135, 4.301, 1.755], [1.775, 0.131, 5.282], [5.156, 7.757, 10.432], [5.074, 9.86, 4.543], [4.0, 4.596, 7.284], [7.747, 6.528, 2.176], [7.541, 8.468, 6.446], [6.374, 3.366, 6.422], [1.573, 5.062, 9.22], [2.911, 9.876, 3.156], [0.42, 4.287, 7.143], [9.821, 9.505, 5.359], [7.803, 5.56, 6.176], [10.469, 2.498, 2.472], [10.372, 6.112, 0.583], [6.193, 4.245, 9.222], [9.127, 5.248, 8.461], [9.681, 9.805, 7.837], [3.218, 8.054, 4.953], [10.122, 6.914, 6.083], [4.937, 10.403, 1.581], [0.005, 1.526, 6.662], [6.809, 8.681, 1.393], [8.064, 4.95, 0.316], [1.479, 1.068, 0.92], [3.651, 0.515, 10.053], [5.285, 6.738, 5.779], [9.556, 0.386, 10.551], [6.884, 6.905, 8.603], [0.926, 8.101, 3.974], [4.859, 1.949, 8.08], [2.876, 7.604, 8.935], [3.873, 10.351, 7.135], [4.159, 1.857, 5.561]], "Si": [[10.263, 9.187, 3.797], [8.928, 5.657, 1.482], [4.905, 0.949, 6.754], [3.161, 2.79, 4.667], [9.812, 9.735, 9.561], [1.438, 8.321, 8.523], [7.331, 1.579, 3.291], [1.758, 0.351, 3.659], [7.614, 8.05, 2.651], [3.535, 7.455, 10.401], [0.279, 2.983, 6.14], [5.267, 0.467, 0.06]]}}, "structure_relaxed_by_dft": {"cubic_cell_side_angstrom": 10.572, "positions_angstrom": {"Al": [[9.882, 0.938, 1.61], [9.401, 3.561, 3.473], [7.669, 3.867, 5.473], [9.29, 8.412, 6.71], [7.56, 5.376, 9.273], [3.341, 1.951, 9.022], [2.925, 9.49, 6.001], [6.892, 8.468, 9.949], [2.148, 4.429, 7.585], [2.188, 10.16, 0.242], [0.858, 5.466, 2.046], [1.319, 7.324, 5.649], [2.617, 4.505, 10.466], [9.563, 5.296, 6.619], [5.469, 3.569, 0.151], [6.78, 6.893, 6.786], [5.635, 3.562, 3.303], [3.935, 5.504, 5.742], [5.004, 8.018, 4.457], [1.606, 2.446, 1.959], [5.388, 3.62, 7.752], [4.409, 0.408, 3.223], [3.533, 5.124, 2.322], [2.642, 8.058, 2.929], [10.541, 5.812, 9.394], [0.351, 10.416, 6.539], [4.979, 8.589, 1.448], [6.853, 9.87, 5.31]], "N": [[1.469, 8.807, 6.876], [0.97, 9.492, 9.624], [2.966, 8.561, 0.98], [2.774, 1.752, 3.312], [4.049, 4.267, 4.184], [7.463, 3.324, 3.677], [2.056, 4.127, 1.561], [9.843, 5.123, 2.779], [0.258, 10.541, 3.0], [9.506, 3.677, 5.35]], "O": [[3.514, 5.925, 0.423], [6.367, 0.415, 6.561], [3.828, 3.352, 10.038], [6.144, 10.052, 9.747], [0.236, 7.24, 8.514], [2.19, 2.695, 8.043], [5.878, 1.92, 0.294], [8.659, 8.585, 9.845], [2.236, 6.314, 2.796], [7.704, 0.419, 4.303], [9.093, 8.594, 2.86], [6.799, 8.26, 4.05], [8.189, 1.331, 1.984], [1.711, 3.16, 5.303], [2.243, 5.879, 6.159], [5.627, 1.74, 3.188], [4.525, 7.537, 2.825], [5.134, 4.303, 1.76], [1.771, 0.123, 5.271], [5.157, 7.751, 10.415], [5.064, 9.861, 4.559], [3.993, 4.594, 7.281], [7.733, 6.504, 2.229], [7.531, 8.464, 6.441], [6.345, 3.383, 6.387], [1.569, 5.049, 9.228], [2.918, 9.868, 3.148], [0.424, 4.29, 7.142], [9.814, 9.499, 5.348], [7.797, 5.561, 6.182], [10.466, 2.489, 2.484], [10.36, 6.115, 0.588], [6.187, 4.25, 9.213], [9.122, 5.249, 8.464], [9.675, 9.788, 7.829], [3.207, 8.047, 4.949], [10.117, 6.914, 6.075], [4.954, 10.392, 1.586], [0.008, 1.52, 6.665], [6.81, 8.654, 1.385], [8.041, 4.964, 0.331], [1.493, 1.072, 0.914], [3.665, 0.519, 10.053], [5.279, 6.738, 5.778], [9.562, 0.397, 10.539], [6.884, 6.908, 8.601], [0.925, 8.097, 3.963], [4.861, 1.956, 8.08], [2.883, 7.603, 8.914], [3.873, 10.338, 7.141], [4.14, 1.853, 5.571]], "Si": [[10.256, 9.182, 3.784], [8.919, 5.655, 1.502], [4.901, 0.95, 6.759], [3.156, 2.788, 4.664], [9.81, 9.731, 9.552], [1.438, 8.314, 8.509], [7.327, 1.583, 3.285], [1.763, 0.347, 3.648], [7.604, 8.039, 2.658], [3.533, 7.45, 10.386], [0.274, 2.983, 6.143], [5.283, 0.471, 0.064]]}}, "run_times": ["melt and quench on the learned potential PET-MAD-S 1.6 (with VASP's single points, to correct its pressure), 6 runs (98 to 103 atoms): 6,072 to 8,156 s each on 4 vCPUs (AMD EPYC).", "r²SCAN+rVV10 relaxation in VASP, 6 runs (98 to 103 atoms): 197 to 497 s each on 16 vCPUs (AMD EPYC, Intel Xeon).", "r²SCAN response to a field in VASP, 4 runs (98 to 103 atoms): 327 to 1,293 s each on 16 vCPUs (AMD EPYC, Intel Xeon).", "r²SCAN+rVV10 force constants in VASP, 4 runs (98 to 103 atoms): 349 to 757 s each on 16 vCPUs (AMD EPYC).", "r²SCAN+rVV10 elastic constants in VASP, 6 runs (98 to 103 atoms): 580 to 853 s each on 16 vCPUs (AMD EPYC, Intel Xeon).", "HSE06 levels in VASP, 4 runs (98 to 103 atoms): 124 to 142 s each on 16 vCPUs (AMD EPYC).", "r²SCAN optical spectrum in VASP, 4 runs (98 to 103 atoms): 367 to 632 s each on 16 vCPUs (AMD EPYC, Intel Xeon)."]}